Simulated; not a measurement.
{"formula": "Cu3ZnMn4O12", "space_group": "Im-3", "property": "a calculation that gave no result", "of": {"calculation": "magnetocrystalline anisotropy", "settings": {"functional": "r2SCAN", "self-consistent": false}}, "method": {"name": "magnetocrystalline anisotropy, for the crystal as relaxed in r²SCAN+U (U = 3 eV on Cu and 1.7 eV on Mn)", "program": "dft"}, "notes": ["The remaining notes are on the crystal's structure and ground state.", "In our tests on ten oxides and oxychlorides of divalent Cu, the gap in r²SCAN with a U missed measured ones by 0.4 eV on average, and was from 1.0 too narrow to 0.4 too wide.", "r²SCAN+U can choose the wrong magnetic order, or give one to a crystal that really has none.", "Where Cu is beyond divalent, the gap and the moments can be false: r²SCAN with a U gave both to LaCuO₃, whose films are paramagnetic metals (Wang et al., arXiv:2504.07369, 2025)."], "structure": {"cell": {"a": 7.165}, "sites": [["Cu", "6b", 0, 0.5, 0.5], ["Zn", "2a", 0, 0, 0], ["Mn", "8c", 0.25, 0.25, 0.25], ["O", "24g", 0, 0.1805, 0.2992]], "relaxed_in": "r²SCAN+U (U = 3 eV on Cu and 1.7 eV on Mn)", "starting_structure": "a calculated one from the Alexandria database"}, "ground_state": {"method": "r²SCAN+U", "program": "dft", "energy_above_hull_meV_per_atom": 83, "magnetic_order": "ferrimagnetic"}, "notes_on_the_results": {"notes": ["The anisotropy is not settled, since the spins' response to spin–orbit coupling comes out unstable. An unstable response may be the method's fault, or the calculated collinear order may be no minimum."]}, "run_times": {"this_calculation": ["r²SCAN single point with force-theorem magnetic anisotropy, stopped by an error, 3 runs (20 atoms, 5×5×5 k-mesh, spin-polarised): 26 to 43 s each on 16 vCPUs (Intel Xeon), summing to 1.9 min."]}}